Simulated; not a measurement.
{"subject": "A step of wet etching: the Si–N bond of Si(NHSiH₃)₃–NH₂, attacked in water by water, helped by HF, with 3 further water molecules", "context": "The cluster is a free molecule that stands for one site of silicon nitride, with no lattice to hold it. The etchant is met in dilute HF. Clusters and etchants are crossed systematically, so this needn't be a workable etch, and one step's rate isn't a film's etch rate.", "cluster_smiles": "[SiH3]N[Si:1](N[SiH3])(N[SiH3])[NH2:2]", "etchant_smiles": "[OH2:3].F", "numbered_atoms": "1 is the centre, 2 leaves it, and 3 or an atom like it attacks. Protons on N, O, S and halogens are free to move, so the names are of the starting forms.", "total_charge": 0, "method": {"search": "A learned potential (OrbMol-v2), with a correction for the solvent that we fitted to DFT, searched at random for the complexes, intermediates and saddles, with protons passing directly or by way of the other molecules. It kept only paths on which the named etchant breaks the named bond, though a water may bind the centre too, and which leave the cluster's other bonds whole. So an attack by another of the molecules, on another bond or on a capping group may be faster. Most of that search ran on a quicker network that we taught to copy the potential, which then refined the lowest. All structures are closed shells, so no path by way of radicals, or of the solid's own electrons and holes, was searched.", "structures_and_vibrations": "B3LYP-D4 in PySCF, in a C-PCM continuum of water with SMD's radii (but at least 2 Å for metals), then converged the lowest candidates, followed each saddle downhill to both its ends by relaxations in short steps, and gave the vibrations, by differences of its forces. Its basis is def2-SVP on H to F, and def2-TZVP on heavier atoms without the main groups' f functions, with diffuse functions on N, chalcogens and halogens. Every structure, vibration and energy here is from DFT or beyond. ", "energies": "Final energies are single points by PySCF, in the def2-TZVPD basis with density fitting, in SMD's continuum of water at 25 °C, with SMD18's radii for Br and I and at least 2 Å for each metal. Elements past Kr have def2's scalar-relativistic core potentials, and there is no other relativity, no spin–orbit coupling and no counterpoise correction. The second continuum is C-PCM, with 1.2 times the van der Waals radii (1.32 Å for H, and at least 2.4 Å for metals) and no surface tensions. The values in a vacuum are on the same structures. There most ions with two or more negative charges don't bind their last electrons, which only the basis holds in. CCSD(T) is a composite estimate of its basis limit in a vacuum, with ωB97M-V's solvation energy added: Hartree–Fock in quadruple zeta, MP2's correlation extrapolated from triple and quadruple zeta (both by PySCF), and Psi4's DLPNO-CCSD(T) less its local MP2 in triple zeta, with its normal cut-offs, but for a tight one on pairs and looser ones on triples. The bases are jun-cc-pV(n+d)Z for H, B to F and Al to Cl, cc-pwCVnZ for the d block, and aug-cc-pwCVnZ less its highest diffuse shell for the heavier p block, with core potentials from Cu on. The d block's outer cores and the heavier p block's d shells are correlated, and other cores are frozen. On 14 small reactions of ours, the local approximation was 0.014 eV (0.6% of their mean size) from canonical CCSD(T) on average, and at most 0.04 eV (3%), and bound every complex a little too weakly.", "charges_and_bond_orders": "Charges, Wiberg's bond orders (both in intrinsic atomic orbitals) and frontier levels are ωB97M-V's in SMD. Atoms are numbered by their lines in that point's own structure, and angles are in degrees.", "free_energies": "A free energy adds to each method's energy the zero-point and thermal terms of a rigid rotor and harmonic oscillator, with Grimme's free-rotor entropy for soft modes, at 1 mol/L. Each state is the lowest arrangement that was found for it, with no symmetry number or entropy of conformers, so values are for one bond. Changes of conformer and of hydrogen bonds, the moves of protons away from an intermediate's centre or within the reactants' and products' complexes, and a metal's uptake of water are all taken to be fast.", "barriers_and_rates": "The barrier is the largest rise in free energy along the path, from the separate reactants, their complex, or any intermediate that is reached before that rise's top. B3LYP-D4, with estimated thermal terms, judges which minima off the path are so reached. But where such a minimum seemed deep enough to raise the barrier, and its way in lay within about 30 kJ/mol of that top, ωB97M-V at 25 °C settles it for all methods. Every method's barrier is along the path that is lowest by ωB97M-V, which needn't be its own lowest. Rates are Eyring's, with no tunnelling or recrossing. The continuum is that of pure water at 25 °C at every temperature, which is a rough stand-in for a hot or concentrated bath, and its own entropy is counted in the energy. Bringing molecules together costs a gas's entropy here, so a barrier from the separate reactants probably grows too fast with temperature, by roughly 15 kJ/mol in 100 K, and these rates give no reliable activation energy. One sort of minimum off the path doesn't count towards the barrier: one with another of the molecules on its centre, if breaking the named bond from there was found to be clearly easier than returning to the path."}, "known_errors": "These calculations missed their check against measurements, in every method. On 31 measured rates of molecules in water, ωB97M-V's barriers are 13 kJ/mol (17%) off on average, which is over a hundredfold in rate. It orders 49 of 53 clearly different pairs of molecules' rates rightly, but its differences are about as far off as the measured ones are large. Against 19 etch rates of Si, Ge and their compounds, each taken as one site's barrier, it's 27 kJ/mol (30%) off, and orders only 16 of 21 clear pairs rightly, so it doesn't predict selectivities. Its 22 activation energies are 30 kJ/mol (51%) too low on average. No molecule tested an oxidation, fluoride's attack on Si, or any bond of Si or Ge but Si–O, and nothing tested HfO₂, ZrO₂, a low-k film or any III–V compound but AlN. For Si–N bonds, ωB97M-V's barriers are 38 kJ/mol (40%) too low on average against six etch rates of silicon nitride, and they wrongly make it faster than silica in dilute HF. Water's own path also runs in such a bath, so a barrier above water's doesn't mean that this etchant slows the step. In our own tests, three new searches in place of the one, with an earlier and less thorough way of following them up, moved 102 barriers by 4 kJ/mol (6%) on average, 13 of them by over 10, and by at most 26. Converging and vibrating the structures again in a triple-zeta basis on every atom moved 21 smaller cases' barriers by 1.2 kJ/mol (1.4%) on average, and by at most 4. The forces leave out the grid's response. Adding it, on a finer grid, moved 34 structures' free energies by 0.3 kJ/mol on average (0.4% of a typical barrier), and by at most 3.", "separate_reactants": {"about": "The zero of every level is the cluster alone at 1 mol/L, and the etchant together with its waters at 1 mol/L, each in the continuum.", "cluster": {"centre": "Si2", "centre's_charge": 1.76, "centre's_neighbours": [{"atoms": "Si2–N1", "group": "NH₂, which leaves", "length_ang": 1.716, "bond_order": 0.82, "charge": -1.05, "hydrogen_bonds_accepted": 0}, {"atoms": "Si2–N3", "group": "NH(Si)", "length_ang": 1.729, "bond_order": 0.73, "charge": -1.2, "hydrogen_bonds_accepted": 0, "angle_from_the_leaving_atom": 116}, {"atoms": "Si2–N5", "group": "NH(Si)", "length_ang": 1.72, "bond_order": 0.76, "charge": -1.19, "hydrogen_bonds_accepted": 0, "angle_from_the_leaving_atom": 109}, {"atoms": "Si2–N7", "group": "NH(Si)", "length_ang": 1.724, "bond_order": 0.75, "charge": -1.2, "hydrogen_bonds_accepted": 0, "angle_from_the_leaving_atom": 110}], "highest_filled_eV": -9.426, "lowest_empty_eV": 0.859}, "etchant_with_its_waters": {"molecules": "HF + 4 H₂O", "highest_filled_eV": -11.544, "imaginary_modes_counted_as_real_per_cm": ["13i"]}}, "mechanism": "associative: the centre takes a new group, and the bond breaks afterwards", "lowest_path_found": [{"point": "the reactants' complex", "molecules": "Si₄H₁₅N₄⁺ + F⁻ + 4 H₂O", "free_energy_at_25_C_kJ_per_mol": {"ωB97M-V": -2.6, "PBE0-D3(BJ)": -7.3, "r²SCAN-D4": -8.1, "LC-ωPBE-D3(BJ)": -7.1, "ωB97M-V in C-PCM": 8.6}, "energy_without_thermal_terms_by_ωB97M-V_kJ_per_mol": -66.6, "centre": "Si3", "centre's_charge": 1.77, "centre's_neighbours": [{"atoms": "Si3–N8", "group": "NH₃, which leaves", "length_ang": 1.825, "bond_order": 0.57, "charge": -0.81, "hydrogen_bonds_accepted": 0}, {"atoms": "Si3–N2", "group": "NH(Si)", "length_ang": 1.701, "bond_order": 0.81, "charge": -1.19, "hydrogen_bonds_accepted": 0, "angle_from_the_leaving_atom": 108}, {"atoms": "Si3–N4", "group": "NH(Si)", "length_ang": 1.7, "bond_order": 0.82, "charge": -1.19, "hydrogen_bonds_accepted": 0, "angle_from_the_leaving_atom": 108}, {"atoms": "Si3–N6", "group": "NH(Si)", "length_ang": 1.693, "bond_order": 0.82, "charge": -1.2, "hydrogen_bonds_accepted": 0, "angle_from_the_leaving_atom": 105}]}, {"point": "saddle 1", "what": "Between the two ends of its descents, Si3–O13 forms and H35 moves from O13 to F10.", "unstable_mode_per_cm": "117i", "that_mode_mostly_changes": ["Si3–O13"], "free_energy_at_25_C_kJ_per_mol": {"ωB97M-V": 39.0, "PBE0-D3(BJ)": 43.8, "r²SCAN-D4": 37.3, "LC-ωPBE-D3(BJ)": 39.6, "ωB97M-V in C-PCM": 45.8}, "energy_without_thermal_terms_by_ωB97M-V_kJ_per_mol": -37.4, "centre": "Si3", "centre's_charge": 1.73, "centre's_neighbours": [{"atoms": "Si3–N8", "group": "NH₃, which leaves", "length_ang": 1.898, "bond_order": 0.52, "charge": -0.77, "hydrogen_bonds_accepted": 0}, {"atoms": "Si3–N2", "group": "NH(Si)", "length_ang": 1.717, "bond_order": 0.8, "charge": -1.17, "hydrogen_bonds_accepted": 0, "angle_from_the_leaving_atom": 95}, {"atoms": "Si3–N4", "group": "NH(Si)", "length_ang": 1.717, "bond_order": 0.78, "charge": -1.19, "hydrogen_bonds_accepted": 0, "angle_from_the_leaving_atom": 98}, {"atoms": "Si3–N6", "group": "NH(Si)", "length_ang": 1.717, "bond_order": 0.79, "charge": -1.18, "hydrogen_bonds_accepted": 0, "angle_from_the_leaving_atom": 96}, {"atoms": "Si3–O13", "group": "OH₂", "length_ang": 2.303, "bond_order": 0.19, "charge": -0.74, "hydrogen_bonds_accepted": 0, "angle_from_the_leaving_atom": 179}], "other_changing_bonds": [{"atoms": "F10–H35", "length_ang": 1.462, "bond_order": 0.18}, {"atoms": "O13–H35", "length_ang": 1.023, "bond_order": 0.66}]}, {"point": "intermediate 1", "what": "an adduct", "molecules": "Si₄H₁₆N₄O + HF + 3 H₂O", "free_energy_at_25_C_kJ_per_mol": {"ωB97M-V": 11.0, "PBE0-D3(BJ)": 12.1, "r²SCAN-D4": 6.0, "LC-ωPBE-D3(BJ)": 10.3, "ωB97M-V in C-PCM": 15.7}, "energy_without_thermal_terms_by_ωB97M-V_kJ_per_mol": -69.4, "centre": "Si3", "centre's_charge": 1.71, "centre's_neighbours": [{"atoms": "Si3–N8", "group": "NH₃, which leaves", "length_ang": 2.081, "bond_order": 0.38, "charge": -0.77, "hydrogen_bonds_accepted": 0}, {"atoms": "Si3–N2", "group": "NH(Si)", "length_ang": 1.764, "bond_order": 0.7, "charge": -1.16, "hydrogen_bonds_accepted": 1, "angle_from_the_leaving_atom": 87}, {"atoms": "Si3–N4", "group": "NH(Si)", "length_ang": 1.744, "bond_order": 0.75, "charge": -1.17, "hydrogen_bonds_accepted": 0, "angle_from_the_leaving_atom": 87}, {"atoms": "Si3–N6", "group": "NH(Si)", "length_ang": 1.748, "bond_order": 0.75, "charge": -1.17, "hydrogen_bonds_accepted": 0, "angle_from_the_leaving_atom": 87}, {"atoms": "Si3–O12", "group": "OH", "length_ang": 1.762, "bond_order": 0.54, "charge": -0.86, "hydrogen_bonds_accepted": 1, "angle_from_the_leaving_atom": 177}]}, {"point": "saddle 2", "what": "Between the two ends of its descents, Si3–N8 breaks.", "unstable_mode_per_cm": "112i", "that_mode_mostly_changes": ["Si3–N8"], "free_energy_at_25_C_kJ_per_mol": {"ωB97M-V": 8.9, "PBE0-D3(BJ)": 13.5, "r²SCAN-D4": 5.0, "LC-ωPBE-D3(BJ)": 14.2, "ωB97M-V in C-PCM": 12.6}, "energy_without_thermal_terms_by_ωB97M-V_kJ_per_mol": -61.5, "note": "By ωB97M-V, with the thermal terms, it lies under a neighbouring minimum, and so is no barrier from that side.", "centre": "Si3", "centre's_charge": 1.74, "centre's_neighbours": [{"atoms": "Si3–N8", "group": "NH₃, which leaves", "length_ang": 2.479, "bond_order": 0.2, "charge": -0.81, "hydrogen_bonds_accepted": 0}, {"atoms": "Si3–N2", "group": "NH(Si)", "length_ang": 1.729, "bond_order": 0.77, "charge": -1.17, "hydrogen_bonds_accepted": 0, "angle_from_the_leaving_atom": 81}, {"atoms": "Si3–N4", "group": "NH(Si)", "length_ang": 1.725, "bond_order": 0.78, "charge": -1.17, "hydrogen_bonds_accepted": 0, "angle_from_the_leaving_atom": 82}, {"atoms": "Si3–N6", "group": "NH(Si)", "length_ang": 1.764, "bond_order": 0.67, "charge": -1.18, "hydrogen_bonds_accepted": 0, "angle_from_the_leaving_atom": 177}, {"atoms": "Si3–O11", "group": "OH", "length_ang": 1.675, "bond_order": 0.67, "charge": -0.87, "hydrogen_bonds_accepted": 1, "angle_from_the_leaving_atom": 82}]}, {"point": "the products' complex", "molecules": "Si₄H₁₃N₃O + NH₄⁺ + F⁻ + 3 H₂O", "free_energy_at_25_C_kJ_per_mol": {"ωB97M-V": -60.9, "PBE0-D3(BJ)": -64.0, "r²SCAN-D4": -69.5, "LC-ωPBE-D3(BJ)": -63.2, "ωB97M-V in C-PCM": -51.3}, "energy_without_thermal_terms_by_ωB97M-V_kJ_per_mol": -129.6, "centre": "Si3", "centre's_charge": 1.79, "centre's_neighbours": [{"atoms": "Si3–N8", "group": "NH₄, which leaves", "length_ang": 3.761, "bond_order": 0, "charge": -0.62, "hydrogen_bonds_accepted": 0}, {"atoms": "Si3–N2", "group": "NH(Si)", "length_ang": 1.715, "bond_order": 0.76, "charge": -1.21, "hydrogen_bonds_accepted": 0}, {"atoms": "Si3–N4", "group": "NH(Si)", "length_ang": 1.718, "bond_order": 0.76, "charge": -1.19, "hydrogen_bonds_accepted": 0}, {"atoms": "Si3–N6", "group": "NH(Si)", "length_ang": 1.717, "bond_order": 0.76, "charge": -1.2, "hydrogen_bonds_accepted": 0}, {"atoms": "Si3–O13", "group": "OH", "length_ang": 1.651, "bond_order": 0.75, "charge": -0.91, "hydrogen_bonds_accepted": 1}], "imaginary_modes_counted_as_real_per_cm": ["10i"]}], "barrier": {"at_25_C_kJ_per_mol": {"ωB97M-V": 41.5, "PBE0-D3(BJ)": 51.0, "r²SCAN-D4": 45.4, "LC-ωPBE-D3(BJ)": 46.7, "ωB97M-V in C-PCM": 45.8}, "range_over_the_methods_kJ_per_mol": 9.5, "that_range_as_percent_of_ωB97M-V's_barrier": 23, "by_ωB97M-V_it_runs": "from the reactants' complex to saddle 1", "its_parts_by_ωB97M-V_kJ_per_mol": {"energy_in_a_vacuum": 31.3, "the_continuum": -2.1, "zero_point_energy": 4.3, "thermal_enthalpy": -5.1, "minus_T_times_entropy": 13.2}, "the_same_rise_by_the_structures'_B3LYP-D4_kJ_per_mol": 56.0}, "rates": [{"celsius": 25, "barrier_by_ωB97M-V_kJ_per_mol": 41.5, "log10_of_the_rate_per_second_with_1_mol_per_L_of_etchant": {"ωB97M-V": 5.5, "PBE0-D3(BJ)": 3.9, "r²SCAN-D4": 4.8, "LC-ωPBE-D3(BJ)": 4.6, "ωB97M-V in C-PCM": 4.8}, "log10_of_the_dilute_rate_constant_from_the_separate_reactants_by_ωB97M-V_L_per_mol_s": 6.0}, {"celsius": 80, "barrier_by_ωB97M-V_kJ_per_mol": 50.5, "log10_of_the_rate_per_second_with_1_mol_per_L_of_etchant": {"ωB97M-V": 5.4, "PBE0-D3(BJ)": 4.7, "r²SCAN-D4": 5.6, "LC-ωPBE-D3(BJ)": 5.3, "ωB97M-V in C-PCM": 4.4}}], "another_path": {"mechanism": "associative: the centre takes a new group, and the bond breaks afterwards", "points": ["the reactants' complex", {"point": "saddle 3", "what": "Between the two ends of its descents, Si3–O13 forms.", "unstable_mode_per_cm": "78i", "that_mode_mostly_changes": ["Si3–O13"], "free_energy_at_25_C_kJ_per_mol": {"ωB97M-V": 44.6, "PBE0-D3(BJ)": 46.7, "r²SCAN-D4": 42.0, "LC-ωPBE-D3(BJ)": 44.0, "ωB97M-V in C-PCM": 52.2}, "energy_without_thermal_terms_by_ωB97M-V_kJ_per_mol": -39.1, "centre": "Si3", "centre's_charge": 1.73, "centre's_neighbours": [{"atoms": "Si3–N8", "group": "NH₃, which leaves", "length_ang": 1.894, "bond_order": 0.52, "charge": -0.77, "hydrogen_bonds_accepted": 0}, {"atoms": "Si3–N2", "group": "NH(Si)", "length_ang": 1.705, "bond_order": 0.84, "charge": -1.18, "hydrogen_bonds_accepted": 0, "angle_from_the_leaving_atom": 98}, {"atoms": "Si3–N4", "group": "NH(Si)", "length_ang": 1.714, "bond_order": 0.78, "charge": -1.19, "hydrogen_bonds_accepted": 0, "angle_from_the_leaving_atom": 100}, {"atoms": "Si3–N6", "group": "NH(Si)", "length_ang": 1.724, "bond_order": 0.79, "charge": -1.16, "hydrogen_bonds_accepted": 1, "angle_from_the_leaving_atom": 95}, {"atoms": "Si3–O13", "group": "OH₂", "length_ang": 2.414, "bond_order": 0.16, "charge": -0.75, "hydrogen_bonds_accepted": 0, "angle_from_the_leaving_atom": 173}]}, {"point": "intermediate 2", "what": "an adduct", "molecules": "Si₄H₁₇N₄O⁺ + F⁻ + 3 H₂O", "free_energy_at_25_C_kJ_per_mol": {"ωB97M-V": 19.6, "PBE0-D3(BJ)": 20.8, "r²SCAN-D4": 12.5, "LC-ωPBE-D3(BJ)": 17.9, "ωB97M-V in C-PCM": 29.4}, "energy_without_thermal_terms_by_ωB97M-V_kJ_per_mol": -57.0, "centre": "Si3", "centre's_charge": 1.71, "centre's_neighbours": [{"atoms": "Si3–N8", "group": "NH₃, which leaves", "length_ang": 2.041, "bond_order": 0.4, "charge": -0.76, "hydrogen_bonds_accepted": 0}, {"atoms": "Si3–N2", "group": "NH(Si)", "length_ang": 1.735, "bond_order": 0.78, "charge": -1.17, "hydrogen_bonds_accepted": 0, "angle_from_the_leaving_atom": 88}, {"atoms": "Si3–N4", "group": "NH(Si)", "length_ang": 1.745, "bond_order": 0.72, "charge": -1.19, "hydrogen_bonds_accepted": 0, "angle_from_the_leaving_atom": 89}, {"atoms": "Si3–N6", "group": "NH(Si)", "length_ang": 1.737, "bond_order": 0.76, "charge": -1.17, "hydrogen_bonds_accepted": 0, "angle_from_the_leaving_atom": 90}, {"atoms": "Si3–O11", "group": "OH₂", "length_ang": 1.852, "bond_order": 0.45, "charge": -0.75, "hydrogen_bonds_accepted": 0, "angle_from_the_leaving_atom": 176}]}, {"point": "saddle 4", "what": "Between the two ends of its descents, Si3–N8 breaks and H32 moves from O11 to F10.", "unstable_mode_per_cm": "148i", "that_mode_mostly_changes": ["Si3–N8"], "free_energy_at_25_C_kJ_per_mol": {"ωB97M-V": 17.2, "PBE0-D3(BJ)": 22.1, "r²SCAN-D4": 14.1, "LC-ωPBE-D3(BJ)": 22.1, "ωB97M-V in C-PCM": 21.4}, "energy_without_thermal_terms_by_ωB97M-V_kJ_per_mol": -51.1, "note": "By ωB97M-V, with the thermal terms, it lies under a neighbouring minimum, and so is no barrier from that side.", "centre": "Si3", "centre's_charge": 1.75, "centre's_neighbours": [{"atoms": "Si3–N8", "group": "NH₃, which leaves", "length_ang": 2.424, "bond_order": 0.21, "charge": -0.8, "hydrogen_bonds_accepted": 0}, {"atoms": "Si3–N2", "group": "NH(Si)", "length_ang": 1.724, "bond_order": 0.79, "charge": -1.17, "hydrogen_bonds_accepted": 0, "angle_from_the_leaving_atom": 81}, {"atoms": "Si3–N4", "group": "NH(Si)", "length_ang": 1.73, "bond_order": 0.74, "charge": -1.19, "hydrogen_bonds_accepted": 0, "angle_from_the_leaving_atom": 83}, {"atoms": "Si3–N6", "group": "NH(Si)", "length_ang": 1.724, "bond_order": 0.78, "charge": -1.18, "hydrogen_bonds_accepted": 0, "angle_from_the_leaving_atom": 85}, {"atoms": "Si3–O11", "group": "OH", "length_ang": 1.748, "bond_order": 0.56, "charge": -0.81, "hydrogen_bonds_accepted": 1, "angle_from_the_leaving_atom": 175}], "other_changing_bonds": [{"atoms": "F10–H32", "length_ang": 1.078, "bond_order": 0.47}, {"atoms": "O11–H32", "length_ang": 1.282, "bond_order": 0.35}]}, "the products' complex"], "barrier_at_25_C_kJ_per_mol": {"ωB97M-V": 47.1, "PBE0-D3(BJ)": 54.0, "r²SCAN-D4": 50.1, "LC-ωPBE-D3(BJ)": 51.1, "ωB97M-V in C-PCM": 52.2}}, "other_minima": [{"point": "intermediate 3", "what": "an adduct", "molecules": "Si₄H₁₅N₄F + 4 H₂O", "free_energy_at_25_C_kJ_per_mol": {"ωB97M-V": -42.9, "PBE0-D3(BJ)": -34.4, "r²SCAN-D4": -44.8, "LC-ωPBE-D3(BJ)": -37.6, "ωB97M-V in C-PCM": -33.2}, "energy_without_thermal_terms_by_ωB97M-V_kJ_per_mol": -124.9, "centre": "Si3", "centre's_charge": 1.74, "centre's_neighbours": [{"atoms": "Si3–N8", "group": "NH₃, which leaves", "length_ang": 1.975, "bond_order": 0.45, "charge": -0.77, "hydrogen_bonds_accepted": 0}, {"atoms": "Si3–N2", "group": "NH(Si)", "length_ang": 1.763, "bond_order": 0.7, "charge": -1.16, "hydrogen_bonds_accepted": 1, "angle_from_the_leaving_atom": 90}, {"atoms": "Si3–N4", "group": "NH(Si)", "length_ang": 1.74, "bond_order": 0.75, "charge": -1.18, "hydrogen_bonds_accepted": 0, "angle_from_the_leaving_atom": 91}, {"atoms": "Si3–N6", "group": "NH(Si)", "length_ang": 1.737, "bond_order": 0.75, "charge": -1.17, "hydrogen_bonds_accepted": 0, "angle_from_the_leaving_atom": 90}, {"atoms": "Si3–F10", "group": "F", "length_ang": 1.752, "bond_order": 0.43, "charge": -0.61, "hydrogen_bonds_accepted": 0, "angle_from_the_leaving_atom": 179}]}], "ways_into_side_wells": [{"from": "the reactants' complex", "to": "intermediate 3", "point": "saddle 5", "what": "Between the two ends of its descents, Si3–F10 forms.", "unstable_mode_per_cm": "89i", "that_mode_mostly_changes": ["Si3–F10"], "free_energy_at_25_C_kJ_per_mol": {"ωB97M-V": 24.8, "PBE0-D3(BJ)": 30.6, "r²SCAN-D4": 23.7, "LC-ωPBE-D3(BJ)": 26.8, "ωB97M-V in C-PCM": 43.3}, "energy_without_thermal_terms_by_ωB97M-V_kJ_per_mol": -51.3, "centre": "Si3", "centre's_charge": 1.75, "centre's_neighbours": [{"atoms": "Si3–N8", "group": "NH₃, which leaves", "length_ang": 1.844, "bond_order": 0.56, "charge": -0.78, "hydrogen_bonds_accepted": 0}, {"atoms": "Si3–N2", "group": "NH(Si)", "length_ang": 1.704, "bond_order": 0.82, "charge": -1.17, "hydrogen_bonds_accepted": 0, "angle_from_the_leaving_atom": 110}, {"atoms": "Si3–N4", "group": "NH(Si)", "length_ang": 1.735, "bond_order": 0.75, "charge": -1.19, "hydrogen_bonds_accepted": 0, "angle_from_the_leaving_atom": 99}, {"atoms": "Si3–N6", "group": "NH(Si)", "length_ang": 1.72, "bond_order": 0.8, "charge": -1.14, "hydrogen_bonds_accepted": 1, "angle_from_the_leaving_atom": 114}, {"atoms": "Si3–F10", "group": "F", "length_ang": 2.381, "bond_order": 0.14, "charge": -0.66, "hydrogen_bonds_accepted": 2, "angle_from_the_leaving_atom": 75}]}], "net_reaction": {"about": "That bond's reaction with the neutral reagent, between separate molecules in the continuum with no explicit water, each at 1 mol/L but for water, which is pure. Against eight measured equilibria, ωB97M-V's net reactions are 28 kJ/mol (109%) too favourable for the four in which HF replaces a borate's OH, and 6 (47%) off on average for the rest.", "smiles": "N[Si](N[SiH3])(N[SiH3])N[SiH3] + O >> N + O[Si](N[SiH3])(N[SiH3])N[SiH3]", "free_energy_at_25_C_kJ_per_mol": {"ωB97M-V": -50.5, "PBE0-D3(BJ)": -47.7, "r²SCAN-D4": -52.7, "LC-ωPBE-D3(BJ)": -47.5, "CCSD(T)": -50.1, "ωB97M-V in C-PCM": -55.2}, "energy_without_thermal_terms_by_ωB97M-V_kJ_per_mol": -41.2}, "other_saddles_or_held_points": {"about": "These are the structures' own B3LYP-D4 energies, with no thermal terms, above the reactants' complex. None is on the paths above.", "list": [{"between": ["the products' complex", "an adduct"], "is_a_saddle": true, "energy_kJ_per_mol": 19.8, "changing_bonds_ang": ["Si–N 2.68"]}, {"between": ["intermediate 2", "intermediate 1"], "is_a_saddle": true, "energy_kJ_per_mol": 42.5, "changing_bonds_ang": ["F–H 1.30", "O–H 1.09", "O–H 1.18", "O–H 1.24"]}, {"between": ["an adduct", "an adduct"], "is_a_saddle": true, "energy_kJ_per_mol": 50.0, "changing_bonds_ang": ["Si–F 2.55"]}, {"between": ["intermediate 3", "an adduct"], "is_a_saddle": true, "energy_kJ_per_mol": 59.6, "changing_bonds_ang": ["Si–O 2.48"]}, {"between": ["an adduct", "an adduct"], "is_a_saddle": true, "energy_kJ_per_mol": 70.4, "changing_bonds_ang": ["N–H 1.28", "O–H 1.04", "O–H 1.49", "O–H 1.24"]}]}, "starts_in_the_search": 9999, "doubts": ["Some of these results are doubtful; see the notes after them."], "series": ["Si–NH₂, with NH₂ or NHSiH₃ on the centre, in which what changes is the number of NHSiH₃ groups on the centre", "Si(NHSiH₃)₃–NH₂ with each etchant"], "structures_ang": {"the separate cluster": ["N -1.683 1.967 0.838", "Si -0.598 0.756 0.290", "N 0.693 1.296 -0.725", "Si 1.184 0.576 -2.216", "N 0.126 0.011 1.661", "Si 1.791 -0.418 1.836", "N -1.451 -0.433 -0.621", "Si -1.485 -2.130 -0.303", "H -1.323 2.717 1.427", "H -2.371 2.342 0.186", "H 1.184 2.150 -0.459", "H 2.419 1.266 -2.667", "H 1.474 -0.873 -2.068", "H 0.166 0.707 -3.294", "H -0.473 -0.176 2.466", "H 2.691 0.764 1.925", "H 2.274 -1.250 0.705", "H 1.926 -1.196 3.094", "H -2.026 -0.116 -1.403", "H -2.265 -2.776 -1.390", "H -2.129 -2.464 0.996", "H -0.123 -2.722 -0.276"], "the reactants' complex": ["Si 0.280 3.121 -0.057", "N -0.108 1.921 -1.251", "Si -0.536 0.306 -0.934", "N -2.091 -0.031 -1.534", "Si -3.284 1.130 -2.033", "N -0.347 -0.076 0.704", "Si -1.600 -0.390 1.856", "N 0.640 -0.772 -1.820", "O 1.191 -3.191 1.576", "F 2.229 -0.816 1.671", "O -0.012 -3.330 -0.865", "O 3.150 -0.203 -0.664", "O 2.161 1.211 3.331", "H -0.814 3.275 0.933", "H 0.481 4.403 -0.774", "H 1.520 2.789 0.692", "H -0.062 2.230 -2.224", "H -2.388 -1.009 -1.560", "H -2.865 1.866 -3.253", "H -3.542 2.133 -0.971", "H -4.531 0.383 -2.321", "H 0.609 -0.277 1.045", "H -0.998 -0.348 3.209", "H -2.240 -1.720 1.670", "H -2.667 0.636 1.753", "H 0.614 -0.656 -2.840", "H 1.623 -0.577 -1.503", "H 0.556 -3.251 2.306", "H 1.595 -2.281 1.654", "H 0.445 -1.781 -1.603", "H 0.342 -4.115 -1.307", "H 0.416 -3.319 0.031", "H 2.852 -0.410 0.267", "H 3.320 0.751 -0.671", "H 1.871 1.955 2.783", "H 2.191 0.442 2.704"], "saddle 1": ["Si 2.606 0.457 1.546", "N 1.073 0.965 0.934", "Si 0.265 0.728 -0.563", "N -0.861 -0.564 -0.656", "Si -2.152 -0.804 -1.772", "N 0.917 1.320 -2.037", "Si 1.689 0.498 -3.349", "N -0.978 2.139 -0.305", "O -2.203 1.614 2.194", "F 0.709 -2.930 0.171", "O -0.086 -2.484 2.558", "O -2.411 -1.091 2.469", "O 1.779 -0.974 -0.901", "H 2.641 -0.960 1.992", "H 3.692 0.643 0.551", "H 2.894 1.309 2.729", "H 0.560 1.549 1.596", "H -0.532 -1.435 -0.222", "H -2.597 0.525 -2.263", "H -3.294 -1.486 -1.109", "H -1.775 -1.626 -2.954", "H 0.762 2.313 -2.214", "H 0.976 -0.741 -3.742", "H 3.116 0.160 -3.107", "H 1.653 1.440 -4.500", "H -1.512 1.996 0.583", "H -0.528 3.058 -0.239", "H -3.102 1.957 2.312", "H -2.284 0.632 2.309", "H -1.665 2.209 -1.063", "H 0.257 -2.663 1.629", "H 0.632 -2.014 3.007", "H -2.879 -1.340 3.280", "H -1.546 -1.579 2.510", "H 1.439 -1.839 -0.474", "H 2.746 -0.988 -0.901"], "intermediate 1": ["Si 1.931 -1.259 0.951", "N 0.439 -1.557 0.108", "Si -1.056 -0.655 0.356", "N -1.874 0.033 -1.022", "Si -1.682 1.606 -1.700", "N -1.844 -0.705 1.915", "Si -1.551 0.240 3.327", "N -2.064 -2.421 -0.087", "O 1.150 -1.048 -2.625", "F 3.524 2.796 1.298", "O 2.709 1.194 -2.587", "O -0.132 0.804 0.706", "O 1.792 2.401 -0.337", "H 2.736 -0.188 0.322", "H 1.750 -0.918 2.384", "H 2.717 -2.520 0.876", "H 0.325 -2.553 -0.080", "H -2.562 -0.535 -1.513", "H -2.719 1.753 -2.757", "H -1.881 2.698 -0.711", "H -0.360 1.832 -2.338", "H -2.556 -1.420 2.059", "H -2.617 -0.075 4.312", "H -0.237 -0.020 3.973", "H -1.598 1.700 3.037", "H -3.082 -2.309 -0.061", "H -1.838 -2.775 -1.022", "H 0.853 -1.190 -1.690", "H 0.335 -0.872 -3.119", "H -1.840 -3.173 0.572", "H 3.624 0.890 -2.491", "H 2.165 0.366 -2.627", "H 1.117 1.762 0.013", "H -0.626 1.531 1.110", "H 2.158 1.974 -1.157", "H 2.797 2.610 0.607"], "saddle 2": ["Si 1.729 -2.233 -1.699", "N 0.412 -1.867 -0.645", "Si 0.435 -0.638 0.570", "N 0.034 -1.011 2.205", "Si 1.118 -0.859 3.541", "N 2.177 -0.399 0.704", "Si 3.038 1.071 0.474", "N -2.016 -0.878 0.288", "O -2.125 2.256 0.787", "F -2.242 0.186 -2.858", "O 0.096 0.918 0.050", "O -3.858 1.763 -1.277", "O -0.110 1.236 -2.553", "H 2.234 -1.047 -2.442", "H 1.225 -3.214 -2.697", "H 2.896 -2.848 -1.012", "H -0.463 -2.332 -0.872", "H -0.915 -1.292 2.437", "H 0.341 -1.198 4.764", "H 1.661 0.514 3.713", "H 2.279 -1.785 3.476", "H 2.754 -1.206 0.936", "H 2.608 2.158 1.394", "H 4.477 0.800 0.738", "H 2.931 1.612 -0.908", "H -2.369 -1.821 0.466", "H -2.259 -0.646 -0.678", "H -2.770 2.156 0.043", "H -1.933 3.205 0.834", "H -2.554 -0.246 0.885", "H -0.732 1.373 0.354", "H -1.302 0.618 -2.760", "H -4.130 2.542 -1.786", "H -3.336 1.219 -1.904", "H 0.058 1.132 -1.568", "H 0.610 0.762 -3.000"], "the products' complex": ["Si 1.437 -0.404 -2.242", "N 0.454 -0.259 -0.832", "Si -0.141 1.202 -0.159", "N 0.764 1.565 1.254", "Si 2.206 0.767 1.777", "N 0.095 2.466 -1.297", "Si 1.246 3.750 -1.169", "N -2.783 -1.360 -0.939", "O -0.714 -1.972 2.634", "F -0.824 -2.704 0.157", "O 0.621 -4.425 -1.186", "O -2.403 0.144 2.595", "O -1.750 1.070 0.187", "H 2.609 0.505 -2.190", "H 1.923 -1.806 -2.321", "H 0.709 -0.105 -3.505", "H 0.124 -1.144 -0.423", "H 0.417 2.303 1.868", "H 2.781 1.557 2.894", "H 3.206 0.667 0.686", "H 1.961 -0.615 2.275", "H -0.506 2.486 -2.121", "H 2.622 3.239 -0.947", "H 0.944 4.690 -0.056", "H 1.214 4.511 -2.443", "H -2.569 -0.386 -0.642", "H -3.714 -1.629 -0.607", "H -2.763 -1.419 -1.962", "H -2.037 -1.993 -0.519", "H -0.722 -2.277 1.682", "H 1.263 -3.893 -1.679", "H 0.085 -3.760 -0.678", "H -1.771 -0.621 2.681", "H -2.177 0.746 3.320", "H 0.194 -1.673 2.792", "H -1.999 0.779 1.112"], "saddle 3": ["Si 1.061 1.241 2.524", "N 0.959 0.348 1.049", "Si 0.307 0.636 -0.501", "N 1.358 1.374 -1.636", "Si 1.135 1.671 -3.324", "N -0.956 -0.335 -1.160", "Si -0.895 -1.713 -2.230", "N -0.810 2.101 -0.063", "O -2.629 1.196 1.949", "F 1.995 -2.366 1.209", "O -0.015 -2.607 2.780", "O -2.077 -1.428 1.412", "O 1.476 -1.406 -1.040", "H 2.434 1.127 3.080", "H 0.759 2.670 2.263", "H 0.118 0.753 3.564", "H 1.403 -0.576 1.148", "H 2.294 1.568 -1.275", "H -0.319 1.616 -3.610", "H 1.824 0.677 -4.190", "H 1.662 3.013 -3.683", "H -1.857 0.141 -1.223", "H 0.048 -1.567 -3.363", "H -2.267 -1.767 -2.811", "H -0.675 -3.004 -1.540", "H -0.279 2.917 0.260", "H -1.339 2.425 -0.881", "H -2.441 0.225 1.880", "H -2.398 1.436 2.858", "H -1.509 1.870 0.679", "H 0.783 -2.561 2.170", "H -0.171 -3.552 2.928", "H -1.668 -1.192 0.556", "H -1.346 -1.858 1.925", "H 2.290 -1.179 -1.511", "H 1.746 -1.892 -0.193"], "intermediate 2": ["Si -2.446 0.106 2.691", "N -1.519 1.153 1.673", "Si -0.100 0.764 0.753", "N 1.411 0.506 1.587", "Si 2.994 0.644 0.922", "N -0.044 0.693 -0.981", "Si -0.010 1.840 -2.269", "N 0.304 2.763 0.684", "O -0.681 -2.202 -2.915", "F 1.054 -2.770 0.808", "O -0.558 -1.026 0.891", "O -2.391 -1.828 -0.841", "O 1.724 -2.481 -1.681", "H -1.618 -0.646 3.670", "H -3.271 -0.883 1.952", "H -3.375 0.980 3.456", "H -1.772 2.134 1.772", "H 1.349 -0.186 2.336", "H 3.994 0.567 2.017", "H 3.122 1.953 0.230", "H 3.345 -0.404 -0.079", "H -0.099 -0.262 -1.333", "H -0.132 1.100 -3.546", "H -1.120 2.827 -2.168", "H 1.249 2.634 -2.293", "H -0.431 3.349 0.274", "H 1.177 3.009 0.207", "H 0.215 -2.322 -2.501", "H -0.820 -2.991 -3.460", "H 0.420 3.087 1.648", "H -1.295 -1.337 0.285", "H 0.205 -1.807 0.874", "H -2.807 -2.670 -0.601", "H -1.821 -2.030 -1.630", "H 2.237 -1.660 -1.718", "H 1.508 -2.602 -0.713"], "saddle 4": ["Si -2.538 0.173 2.628", "N -1.459 1.156 1.699", "Si -0.152 0.595 0.725", "N 1.423 0.486 1.432", "Si 2.933 0.574 0.613", "N -0.128 0.718 -0.994", "Si -0.236 2.018 -2.118", "N 0.344 2.967 0.686", "O -0.341 -1.998 -2.754", "F 0.897 -2.888 1.128", "O -0.605 -1.089 0.853", "O -2.366 -1.971 -0.949", "O 1.827 -2.977 -1.411", "H -1.842 -0.695 3.614", "H -3.406 -0.704 1.801", "H -3.418 1.106 3.380", "H -1.593 2.156 1.819", "H 1.455 0.079 2.367", "H 4.018 0.508 1.625", "H 3.053 1.846 -0.146", "H 3.164 -0.524 -0.368", "H -0.198 -0.192 -1.454", "H -0.467 1.421 -3.458", "H -1.356 2.949 -1.819", "H 1.000 2.842 -2.191", "H -0.367 3.657 0.426", "H 1.199 3.226 0.187", "H 0.459 -2.386 -2.314", "H -0.437 -2.476 -3.591", "H 0.546 3.119 1.676", "H -1.323 -1.417 0.241", "H 0.228 -2.048 1.021", "H -2.689 -2.867 -0.767", "H -1.695 -2.074 -1.672", "H 2.527 -2.306 -1.445", "H 1.540 -2.983 -0.469"], "intermediate 3": ["Si 2.045 1.673 -2.291", "N 0.825 0.568 -1.738", "Si -0.127 0.813 -0.274", "N -1.354 2.047 -0.233", "Si -1.156 3.667 0.321", "N 0.211 -0.171 1.116", "Si 1.399 0.125 2.324", "N -1.452 -0.512 -0.900", "O -1.252 -3.234 1.621", "F 1.059 1.981 0.271", "O -3.128 -1.210 1.496", "O -0.040 -3.175 -0.830", "O 2.306 -1.827 -1.144", "H 1.606 3.090 -2.354", "H 2.405 1.255 -3.674", "H 3.274 1.605 -1.464", "H 0.366 0.070 -2.501", "H -2.303 1.803 -0.506", "H -0.213 4.474 -0.496", "H -0.705 3.765 1.735", "H -2.491 4.321 0.235", "H -0.307 -1.038 1.239", "H 1.341 -1.017 3.279", "H 2.788 0.190 1.795", "H 1.171 1.369 3.107", "H -1.030 -1.438 -1.065", "H -2.188 -0.661 -0.191", "H -0.754 -3.258 0.767", "H -0.576 -3.184 2.313", "H -1.917 -0.233 -1.768", "H -2.847 -0.505 2.099", "H -2.452 -1.922 1.614", "H -0.037 -3.977 -1.374", "H 0.865 -2.781 -0.919", "H 1.855 -0.956 -1.284", "H 2.815 -1.718 -0.326"], "saddle 5": ["Si 0.476 3.239 -1.542", "N -0.161 2.129 -0.375", "Si -0.092 0.430 -0.487", "N 0.336 0.123 -2.141", "Si 1.741 -0.489 -2.934", "N 1.015 -0.503 0.442", "Si 1.586 -0.080 2.044", "N -1.802 -0.259 -0.512", "O -1.990 -1.576 2.701", "F -0.864 0.656 1.754", "O -1.731 -3.000 -1.304", "O -1.020 2.910 3.061", "O -0.237 -3.081 0.977", "H 1.915 3.006 -1.828", "H -0.249 3.180 -2.837", "H 0.319 4.601 -0.973", "H -0.489 2.530 0.502", "H -0.392 0.403 -2.803", "H 2.444 0.552 -3.729", "H 2.679 -1.002 -1.905", "H 1.392 -1.596 -3.862", "H 1.754 -0.921 -0.128", "H 0.892 -0.777 3.146", "H 2.990 -0.587 2.055", "H 1.663 1.375 2.302", "H -1.824 -1.257 -0.828", "H -2.399 0.266 -1.163", "H -1.459 -2.238 2.216", "H -1.575 -0.721 2.436", "H -2.237 -0.199 0.414", "H -1.162 -3.089 -2.083", "H -1.149 -3.211 -0.536", "H -0.107 3.125 3.302", "H -0.953 2.038 2.590", "H 0.255 -2.244 0.801", "H 0.434 -3.733 1.227"]}, "notes_on_the_results": {"doubts": ["A side branch leads to intermediate 3, with another of the molecules bound to the centre. By our calculation of a like case, in which that molecule is the etchant, breaking the named bond from there, or one like it, is easier than returning to the path. That rival reaction may well be the main one, and the barrier leaves its branch out."]}, "run_times": ["search by a learned potential (OrbMol-v2) plus a model of solvation (36 atoms): 822 s on 32 vCPUs (AMD EPYC).", "convergence of saddles, with the descents to their ends, by B3LYP-D4 in C-PCM water, in PySCF, 10 runs (36 atoms): 694 to 1,282 s each on 16 vCPUs (AMD EPYC, Intel Xeon).", "relaxation of the lowest candidates by B3LYP-D4 in C-PCM water, in PySCF, 5 runs (36 atoms): 632 to 1,009 s each on 16 vCPUs (AMD EPYC).", "vibrations by B3LYP-D4 in C-PCM water, in PySCF, 10 runs (36 atoms): 941 to 1,847 s each on 32 vCPUs (AMD EPYC, Intel Xeon).", "def2-TZVPD single points in PySCF, in four functionals in SMD water, and in ωB97M-V also in C-PCM and a vacuum, 13 runs (36 atoms): 800 to 2,179 s each on 8 vCPUs (AMD EPYC, Intel Xeon).", "search by a learned potential (OrbMol-v2) plus a model of solvation, 4 runs (14 to 22 atoms): 142 to 445 s each on 16 vCPUs (AMD EPYC, Intel Xeon).", "relaxation of the lowest candidates by B3LYP-D4 in C-PCM water, in PySCF, 2 runs (21 to 22 atoms): 268 to 413 s each on 8 vCPUs (AMD EPYC).", "vibrations by B3LYP-D4 in C-PCM water, in PySCF, 2 runs (21 to 22 atoms): 444 to 590 s each on 16 vCPUs (AMD EPYC).", "relaxation of the lowest candidates by B3LYP-D4 in C-PCM water, in PySCF, 4 runs (3 to 14 atoms): 17 to 144 s each on 4 vCPUs (AMD EPYC, Intel Xeon).", "vibrations by B3LYP-D4 in C-PCM water, in PySCF, 4 runs (3 to 14 atoms): 7 to 233 s each on 4 vCPUs (AMD EPYC).", "def2-TZVPD single points in PySCF, in four functionals in SMD water, and in ωB97M-V also in C-PCM and a vacuum, 6 runs (3 to 22 atoms): 14 to 417 s each on 4 vCPUs (AMD EPYC).", "search by a learned potential (OrbMol-v2) plus a model of solvation, 2 runs (3 to 4 atoms): 10 to 14 s each on 4 vCPUs (AMD EPYC)."]}